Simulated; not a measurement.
{"formula": "CaPdSn2", "space_group": "P2_1/m", "property": "plasma frequency and Fermi velocity", "method": {"name": "r²SCAN", "program": "The DFT code and BoltzTraP2 26.3.1", "known_error": "In our tests on 28 metals, its plasma frequencies missed the measured ones by 13% in the median and were mostly too high, most of all in the magnets Fe and FeSn, at 1.7 and 2.6 times the measured."}, "notes": ["BoltzTraP2 interpolated the bands from 780 irreducible k-points. The sums over the Fermi surface are at 300 K, without spin–orbit coupling. The plasma frequency is Drude's, unscreened. All electrons are taken to have one mean free path λ, which isn't calculated. Correlations that make electrons heavier are left out."], "structure": {"cell": {"a": 4.435, "b": 4.427, "c": 10.201, "beta": 99.86}, "sites": [["Ca", "2e", 0.1402, 0.25, 0.2242], ["Pd", "2e", 0.3149, 0.25, 0.6582], ["Sn", "2e", 0.4045, 0.25, 0.9187], ["Sn", "2e", 0.7509, 0.25, 0.4994]], "relaxed_in": "r²SCAN", "starting_structure": "a calculated one from the Alexandria database"}, "values": {"plasma_frequency_eV": 4.66, "rms_fermi_velocity_1e5_m_per_s": 7.19, "resistivity_times_mean_free_path_1e-16_ohm_m2": 17.0, "lowest_plasma_frequency_eV": 3.28, "highest_plasma_frequency_eV": 5.35, "resistivity_times_mean_free_path_along_best_axis_1e-16_ohm_m2": 13.3, "resistivity_times_mean_free_path_along_worst_axis_1e-16_ohm_m2": 30.4}, "ground_state": {"method": "r²SCAN", "program": "dft", "energy_above_hull_meV_per_atom": 40, "magnetic_order": "none"}, "notes_on_the_results": {"notes": ["The plasma frequency is 5.35 eV along b, 5.08 at 5° from a and 3.28 at 5° from the normal to the ab plane, with a root mean square of 4.66. On their own k-mesh, these sums have 0.40 states per eV and atom at the Fermi level.", "The resistivity times λ is 13.3 × 10⁻¹⁶ Ω m² along b, 14.6 at 4° from the normal to the bc plane and 30.4 at 4° from c, with a harmonic mean of 17.0.", "The remaining notes are on the crystal's structure and ground state.", "The crystal lies 40 meV per atom above another structure of this formula, one from the Materials Project in space group Cmcm."]}, "run_times": {"this_property": ["r²SCAN single point with band energies, 5 runs (8 atoms, 240 k-points): from 9 s (bands at 115 k-points) to 22 s (bands at 780 k-points) on 16 vCPUs (Intel Xeon), summing to 86 s.", "BoltzTraP2, band interpolation and Boltzmann transport, 3 runs (8 atoms): from 4 s (5 bands, 115 irreducible k-points) to 7 s (6 bands, 780 irreducible k-points) on 4 vCPUs (AMD EPYC), summing to 17 s.", "Together these used 24 vCPU-minutes."]}}